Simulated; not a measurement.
{"material": "amorphous SiO₂/largely crystalline HfO₂ with an oxide layer of 75% Li and 25% Al", "family": "dipole layers between amorphous silica and largely crystalline hafnia", "design": {"dopant": "Al", "codopant": "Li", "share": 75}, "added_cations_1e14_per_cm2": {"Al": 1.81, "Li": 5.44}, "method": "Learned potentials made this structure. NEP89 quenched the two films, and PET-MAD relaxed them, and then, with every mass set to 25 u, melted the middle of the stack at 5000 K, held it at 3200 K for 4.5 ps, cooled it to 1400 K in 9 ps and then to 100 K, and relaxed it. r²SCAN at 500 eV (PAW, Γ point, dipole correction) then relaxed it for up to 12 steps, towards 0.12 eV/Å. Atoms tagged 0 stayed where the potentials put them, and those tagged 2 moved as one body. The undoped stacks' and crystalline oxides' values were calculated beforehand in the DFT code, with the same PAW files. A threshold shift is the vacuum step of a blank, which is the same stack with a layer of HfO₂, less this stack's.", "check_against_measurements": "This method missed its check: for six elements, differences between mean shifts were 0.32 V off, where 0.25 was allowed and predicting no change gives 0.44. That supports a large change's direction, and not its size. The other quantities are unchecked. Measured with Al alone, in other stacks: +40 mV for each 10¹⁴/cm² (Suarez-Segovia et al., IEEE Electron Device Letters), and +0.12 V for 0.56 nm of its oxide (Zheng et al., IEEE Transactions on Electron Devices, 2022). No measured shift was compared for Li.", "limits": "There is no silicon channel, gate metal or fixed charge, and the layer was put at the interface by hand. The potentials have no explicit long-range electrostatics. PET-MAD's energies favour large dipoles more than r²SCAN's do, so it probably exaggerates differences between layers. The slab's free faces can set its gap. The melt's height is fixed by an assumed volume for each oxide, which the added thickness mostly repeats.", "note": "This is one small glass. Its step scatters from glass to glass by 0.6 to 1.2 V, depending on the layer, so only the mean of many is a prediction. A state's shares are as the DFT code divides it among the atoms, and another division would give other shares.", "zero_of_the_shifts": "The blank only adds HfO₂ to HfO₂, which should shift nothing, yet its vacuum step lies 0.26 ± 0.05 V from that of the stack with no layer, for an unknown cause. So the zero of these shifts is unsure by about that much, and those from the blank were mostly more negative than the measured ones.", "threshold_shift_of_all_cells_V": {"mean": -0.633, "standard_error": 0.081, "cells": 126, "mean_from_the_stack_with_no_layer": -0.372}, "r2SCAN": {"vacuum_step_hafnia_less_silica_eV": -0.908, "slab_gap_eV": 3.859, "highest_filled_state_shares": {"O": 0.96, "Si": 0.0, "Hf": 0.04, "Li": 0.0, "Al": 0.0}, "lowest_empty_state_shares": {"O": 0.46, "Si": 0.0, "Hf": 0.53, "Li": 0.0, "Al": 0.0}, "threshold_shift_V": 0.134, "largest_force_left_eV_per_angstrom": 0.072, "dopants": {"Al": {"effective_coordination_number": 3.97, "oxygen_bond_angstrom": 1.764, "share_of_its_oxygens_on_Si": 0.38, "share_of_its_oxygens_on_Hf": 0.75}, "Li": {"effective_coordination_number": 3.21, "oxygen_bond_angstrom": 1.955, "share_of_its_oxygens_on_Si": 0.67, "share_of_its_oxygens_on_Hf": 0.4}}, "Si_O_Si_bridges": 41, "oxygens_on_one_Si": 14, "O_O_bonds": 0}, "structure_from_the_learned_potentials": {"cell_angstrom": [10.5, 10.5, 28.0], "elements": "O O O O O O Si O O O O Si O Si O O O O O O Si Si O O O Si O O Si Si O O Si O O O Si Si O O O Si O Si O Si O O O O O Si Si Si O O Si Si O Si O Si O Si O O O Si O O O Si O O O Hf O O O Hf Hf Hf O O O Hf Hf O O O O O O O O O O O Hf O O Hf O Hf O Hf O O Hf Hf O O Hf O O Hf Hf Hf O O O O O Hf Hf Hf O O O O O O Hf O O O Hf Hf O O Hf Hf O O O O Li Li Li Li O O O Al Li O Li Al", "tags": "10001101011011010100010001101011110100110100101110011000110110110010001012112222121121221212222111111221211221212112211222212111121221121112221211111111111111", "positions_angstrom": [[0.985, 10.446, 15.555], [0.661, 9.747, 8.326], [6.392, 0.08, 6.061], [7.056, 6.276, 7.951], [0.708, 0.433, 13.103], [6.662, 4.412, 9.978], [3.548, 4.322, 8.573], [6.493, 6.393, 16.448], [1.014, 5.761, 5.703], [2.422, 8.059, 9.342], [7.466, 8.5, 10.854], [2.032, 4.522, 6.002], [2.579, 7.068, 17.217], [6.34, 9.342, 10.046], [0.21, 8.219, 6.208], [8.549, 1.996, 9.562], [8.786, 9.761, 7.051], [3.693, 5.515, 9.619], [6.623, 9.384, 8.475], [3.448, 2.837, 9.22], [7.683, 5.137, 8.882], [3.703, 8.663, 14.005], [4.848, 4.446, 7.604], [6.923, 8.059, 6.126], [3.56, 4.6, 5.35], [10.098, 6.595, 9.656], [4.78, 3.241, 11.538], [0.083, 6.417, 8.114], [1.874, 9.522, 9.368], [8.781, 2.547, 8.075], [2.044, 3.805, 11.479], [3.245, 3.28, 13.678], [9.12, 8.216, 14.05], [1.884, 6.159, 12.79], [0.452, 0.403, 5.948], [3.074, 9.465, 12.724], [10.4, 6.648, 6.504], [6.131, 1.59, 6.628], [0.575, 5.764, 10.672], [9.537, 8.384, 12.5], [1.228, 3.154, 5.553], [10.386, 0.424, 14.515], [7.602, 1.926, 7.188], [0.953, 1.858, 6.514], [9.9, 8.178, 10.018], [5.069, 4.354, 5.997], [8.68, 5.89, 9.895], [4.942, 8.725, 10.442], [6.402, 0.44, 10.516], [2.431, 1.623, 7.124], [10.278, 2.245, 7.568], [1.974, 0.075, 12.2], [7.791, 1.301, 10.804], [3.51, 1.493, 8.316], [5.62, 2.829, 5.677], [5.017, 1.381, 7.782], [9.002, 8.978, 11.122], [6.299, 3.86, 11.504], [8.871, 6.285, 6.018], [3.285, 2.956, 12.105], [1.345, 10.011, 10.839], [7.275, 6.494, 6.359], [7.31, 2.546, 11.747], [1.065, 4.974, 12.054], [2.263, 4.556, 7.614], [8.531, 4.134, 7.944], [8.864, 0.119, 11.225], [10.399, 9.663, 6.88], [6.222, 5.468, 5.604], [3.064, 0.186, 9.125], [6.405, 0.344, 16.983], [7.186, 9.444, 6.94], [0.003, 4.369, 13.136], [4.189, 10.176, 22.638], [1.255, 3.048, 16.33], [9.439, 7.421, 18.509], [9.425, 2.53, 20.636], [7.685, 7.736, 22.592], [7.691, 10.179, 22.64], [5.936, 3.777, 22.22], [4.889, 3.755, 18.987], [7.688, 1.119, 21.115], [0.072, 8.698, 17.507], [9.133, 9.795, 14.626], [4.187, 2.483, 22.587], [1.732, 9.011, 16.698], [4.191, 6.364, 21.114], [9.438, 10.5, 20.826], [10.301, 7.371, 14.713], [4.186, 4.927, 22.646], [8.826, 3.181, 17.626], [2.431, 2.523, 20.635], [0.691, 4.923, 22.65], [9.433, 7.777, 20.634], [5.94, 0.0, 20.823], [8.237, 4.608, 15.22], [7.847, 6.143, 18.94], [7.978, 8.739, 17.949], [2.159, 2.164, 18.094], [7.661, 7.547, 14.198], [7.605, 0.895, 19.124], [5.941, 9.028, 22.212], [5.934, 2.527, 20.632], [3.13, 3.876, 15.52], [7.686, 4.928, 22.65], [7.862, 4.956, 17.238], [6.363, 5.004, 12.684], [0.681, 2.481, 22.59], [9.435, 3.778, 22.224], [6.563, 9.737, 18.703], [5.94, 5.248, 20.83], [4.222, 9.738, 15.092], [7.688, 6.367, 21.12], [3.162, 4.094, 17.776], [4.42, 5.472, 15.48], [2.442, 9.025, 22.213], [0.692, 6.361, 21.117], [10.081, 3.809, 15.021], [1.414, 5.259, 15.424], [2.447, 7.772, 20.628], [7.681, 2.485, 22.593], [4.195, 7.734, 22.586], [9.44, 5.251, 20.838], [4.592, 6.845, 17.295], [4.188, 1.114, 21.112], [1.265, 5.352, 17.648], [0.698, 6.557, 19.092], [2.421, 8.013, 14.796], [4.911, 8.804, 17.768], [0.697, 7.732, 22.584], [6.244, 3.724, 17.705], [2.44, 5.245, 20.827], [9.439, 9.03, 22.218], [4.16, 1.782, 18.863], [2.647, 0.038, 17.616], [0.689, 10.172, 22.643], [4.443, 0.342, 16.687], [6.254, 6.136, 14.413], [4.859, 7.57, 13.618], [2.436, 10.497, 20.824], [0.687, 1.113, 21.117], [2.437, 3.777, 22.22], [0.8, 3.795, 18.807], [5.941, 7.776, 20.628], [9.798, 5.792, 17.146], [4.541, 5.867, 18.962], [5.222, 7.41, 11.734], [8.063, 9.829, 16.317], [4.115, 7.373, 9.166], [4.288, 0.094, 10.862], [9.732, 1.887, 14.714], [2.98, 1.343, 11.871], [0.52, 1.319, 18.935], [9.901, 2.716, 18.895], [2.327, 6.497, 10.266], [3.82, 2.117, 16.19], [7.288, 1.995, 17.656], [1.347, 6.68, 14.355]]}, "structure_after_r2SCAN": {"cell_angstrom": [10.5, 10.5, 28.0], "elements": "O O O O O O Si O O O O Si O Si O O O O O O Si Si O O O Si O O Si Si O O Si O O O Si Si O O O Si O Si O Si O O O O O Si Si Si O O Si Si O Si O Si O Si O O O Si O O O Si O O O Hf O O O Hf Hf Hf O O O Hf Hf O O O O O O O O O O O Hf O O Hf O Hf O Hf O O Hf Hf O O Hf O O Hf Hf Hf O O O O O Hf Hf Hf O O O O O O Hf O O O Hf Hf O O Hf Hf O O O O Li Li Li Li O O O Al Li O Li Al", "tags": "10001101011011010100010001101011110100110100101110011000110110110010001012112222121121221212222111111221211221212112211222212111121221121112221211111111111111", "positions_angstrom": [[1.347, 10.433, 15.493], [0.661, 9.747, 8.326], [6.392, 0.08, 6.061], [7.056, 6.276, 7.951], [0.897, 0.436, 13.07], [6.691, 4.394, 9.963], [3.548, 4.322, 8.573], [6.848, 6.382, 16.424], [1.014, 5.761, 5.703], [2.482, 8.046, 9.233], [7.567, 8.471, 10.86], [2.032, 4.522, 6.002], [2.978, 7.097, 17.163], [6.416, 9.284, 10.057], [0.21, 8.219, 6.208], [8.567, 1.963, 9.548], [8.786, 9.761, 7.051], [3.702, 5.512, 9.62], [6.623, 9.384, 8.475], [3.448, 2.837, 9.22], [7.683, 5.137, 8.882], [4.026, 8.68, 13.914], [4.848, 4.446, 7.604], [6.923, 8.059, 6.126], [3.56, 4.6, 5.35], [10.132, 6.566, 9.662], [4.88, 3.248, 11.508], [0.083, 6.417, 8.114], [1.906, 9.496, 9.332], [8.781, 2.547, 8.075], [2.144, 3.784, 11.44], [3.38, 3.246, 13.626], [9.423, 8.231, 14.05], [2.094, 6.17, 12.696], [0.452, 0.403, 5.948], [3.309, 9.484, 12.668], [10.4, 6.648, 6.504], [6.131, 1.59, 6.628], [0.629, 5.754, 10.677], [9.711, 8.404, 12.476], [1.228, 3.154, 5.553], [10.686, 0.427, 14.531], [7.602, 1.926, 7.188], [0.953, 1.858, 6.514], [9.965, 8.153, 10.003], [5.069, 4.354, 5.997], [8.703, 5.877, 9.893], [5.038, 8.618, 10.441], [6.463, 0.377, 10.55], [2.431, 1.623, 7.124], [10.278, 2.245, 7.568], [2.139, 0.04, 12.158], [7.846, 1.26, 10.803], [3.51, 1.493, 8.316], [5.62, 2.829, 5.677], [5.017, 1.381, 7.782], [9.102, 8.967, 11.121], [6.399, 3.832, 11.492], [8.871, 6.285, 6.018], [3.387, 2.934, 12.05], [1.454, 9.909, 10.852], [7.275, 6.494, 6.359], [7.388, 2.512, 11.746], [1.213, 4.978, 12.036], [2.263, 4.556, 7.614], [8.531, 4.134, 7.944], [8.945, 0.105, 11.218], [10.399, 9.663, 6.88], [6.222, 5.468, 5.604], [3.064, 0.186, 9.125], [6.825, 0.359, 16.917], [7.186, 9.444, 6.94], [0.226, 4.391, 13.187], [4.643, 10.198, 22.578], [1.69, 3.019, 16.29], [9.871, 7.452, 18.463], [9.879, 2.552, 20.577], [8.139, 7.758, 22.533], [8.145, 10.201, 22.581], [6.39, 3.799, 22.161], [5.315, 3.769, 18.942], [8.142, 1.141, 21.056], [0.497, 8.753, 17.495], [9.442, 9.798, 14.649], [4.64, 2.505, 22.528], [2.134, 9.036, 16.644], [4.645, 6.386, 21.055], [9.892, 10.522, 20.767], [10.655, 7.416, 14.653], [4.64, 4.949, 22.586], [9.305, 3.225, 17.524], [2.885, 2.545, 20.576], [1.145, 4.945, 22.591], [9.887, 7.799, 20.575], [6.394, 0.022, 20.764], [8.575, 4.625, 15.199], [8.284, 6.164, 18.901], [8.369, 8.753, 17.94], [2.593, 2.176, 18.045], [7.978, 7.553, 14.253], [8.062, 0.917, 19.053], [6.395, 9.051, 22.153], [6.388, 2.549, 20.573], [3.501, 3.865, 15.456], [8.14, 4.95, 22.59], [8.255, 5.0, 17.199], [6.542, 4.99, 12.647], [1.135, 2.503, 22.531], [9.889, 3.8, 22.165], [6.964, 9.784, 18.655], [6.394, 5.27, 20.771], [4.598, 9.767, 14.966], [8.142, 6.389, 21.061], [3.59, 4.108, 17.715], [4.787, 5.48, 15.404], [2.896, 9.048, 22.154], [1.146, 6.383, 21.058], [10.423, 3.803, 15.089], [1.786, 5.271, 15.392], [2.901, 7.794, 20.569], [8.135, 2.507, 22.534], [4.649, 7.756, 22.526], [9.893, 5.273, 20.779], [4.986, 6.884, 17.254], [4.642, 1.136, 21.053], [1.697, 5.387, 17.611], [1.129, 6.585, 19.039], [2.785, 8.002, 14.739], [5.32, 8.835, 17.692], [1.15, 7.754, 22.525], [6.704, 3.723, 17.709], [2.894, 5.267, 20.768], [9.893, 9.052, 22.159], [4.607, 1.795, 18.8], [3.08, 0.085, 17.499], [1.143, 10.194, 22.584], [4.872, 0.361, 16.564], [6.56, 6.131, 14.38], [5.176, 7.585, 13.526], [2.89, 10.519, 20.765], [1.141, 1.135, 21.058], [2.891, 3.799, 22.161], [1.236, 3.821, 18.76], [6.395, 7.798, 20.569], [10.213, 5.828, 17.091], [4.966, 5.893, 18.903], [5.442, 7.226, 11.658], [8.405, 9.832, 16.296], [4.169, 7.354, 9.122], [4.371, -0.02, 10.857], [10.053, 1.888, 14.787], [3.099, 1.327, 11.785], [0.959, 1.342, 18.881], [10.345, 2.742, 18.832], [2.398, 6.573, 10.32], [4.315, 2.157, 16.086], [7.758, 2.008, 17.563], [1.684, 6.682, 14.306]]}, "run_times": ["melt and quench of 2 cells with the learned potential PET-MAD, 64 runs (158 atoms): 1,994 to 8,509 s each on 4 vCPUs (AMD EPYC, Intel Xeon).", "r²SCAN relaxation, 126 runs (158 atoms): 89 to 1,089 s each on 16 vCPUs (AMD EPYC, Intel Xeon).", "HSE06 single point, 4 runs (158 atoms): 384 to 628 s each on 16 vCPUs (AMD EPYC, Intel Xeon)."]}